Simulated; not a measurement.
{"formula": "Pb3O4", "space_group": "Pbam", "property": "surface energy and band edges", "of": {"face": "(1 1 0)", "termination": "O, with 2 Pb at 0.17 Å beneath it as cut"}, "method": {"name": "r²SCAN on a slab, with HSE06 for the band edges that are marked so", "program": "dft", "known_error": "In our tests on ten faces, ionisation energies were on average 0.4 eV off in HSE06 and 0.8 in r²SCAN, and up to 1.1 and 1.7 too low (MgO), and seven faces' affinities 0.3 and 0.4 eV off on average, and up to 0.9 and 1.2; the surface energy is untested."}, "notes": ["The cut breaks 4.8 Pb–O (2.54 Å) bonds per nm², for the two new faces together.", "The slab is bare and stoichiometric. A learned potential (PET-OMat) chose its cut and starting positions, from which r²SCAN relaxed it, with its middle held. A reconstruction may have been missed.", "The remaining notes are on the crystal's structure and ground state.", "The gap in r²SCAN is typically 20 to 30% too narrow, by our tests."], "caution": "The crystal's structure or ground state is in some doubt; see the notes after the results.", "values": {"surface_energy_J_per_m2": 0.22, "ionisation_energy_eV": 5.27, "electron_affinity_eV": 3.92, "ionisation_energy_hse06_eV": 5.55, "electron_affinity_hse06_eV": 3.69, "gap_at_face_eV": 1.35, "tensile_surface_stress_averaged_over_directions_N_per_m": 0.3, "outer_atoms_move_out_from_slab_middle_A": {"O": -0.07}}, "structure": {"cell": {"a": 6.951, "b": 9.947, "c": 3.449}, "sites": [["Pb", "2a", 0, 0, 0], ["Pb", "4h", 0.0069, 0.3099, 0.5], ["O", "4g", 0.1494, 0.1907, 0], ["O", "4h", 0.1561, 0.9078, 0.5]], "relaxed_in": "r²SCAN", "starting_structure": "a calculated one from the Materials Project", "slab": {"atoms": 42, "thickness_A": 17.1, "surface_cell": {"a": 3.45, "b": 12.14, "gamma": 90.0}}}, "ground_state": {"method": "r²SCAN", "program": "dft", "energy_above_hull_meV_per_atom": 35, "magnetic_order": "none"}, "notes_on_the_results": {"notes": ["The values leave out spin–orbit coupling, which takes the crystal's gap from 1.35 to 1.30 eV, and can move both band edges.", "The remaining notes are on the crystal's structure and ground state.", "The crystal lies 35 meV per atom above another structure of this formula, a measured one (COD 9012124) in space group P4_2/mbc."]}, "run_times": {"this_property": ["The learned potential PET-OMat, first guess at the structure, which DFT may not use (14 atoms): 16 s on 4 vCPUs (AMD EPYC).", "The learned potential PET-OMat, screening and relaxations of candidate slabs, 3 runs (at most 128 atoms): from 39 s (1 face) to 9.2 min (14 faces) on 16 vCPUs, summing to 11 min.", "r²SCAN relaxation in a fixed cell, 6 runs (cell with vacuum): from 15 s (28 atoms, 10 k-points, 5 steps) to 45 s (28 atoms, 15 k-points, 6 steps) on 16 vCPUs (AMD EPYC), summing to 2.7 min.", "r²SCAN single point, 9 runs: from 9 s (14 atoms, 54 k-points) to 53 s (28 atoms, 18 k-points, cell with vacuum) on 4 vCPUs (AMD EPYC), summing to 4.1 min.", "r²SCAN single point, 3 runs (42 atoms, cell with vacuum): from 17 s (12 k-points) to 21 s (18 k-points) on 16 vCPUs (AMD EPYC), summing to 57 s.", "r²SCAN single point with band energies, 3 runs (42 atoms, cell with vacuum): from 33 s (12 k-points, bands at 23 k-points) to 50 s (18 k-points, bands at 28 k-points) on 16 vCPUs (AMD EPYC), summing to 2.0 min.", "r²SCAN single point with band energies, 2 runs (14 atoms, bands at 1 k-point): 9 s (54 k-points) and 11 s (72 k-points) on 4 vCPUs (AMD EPYC).", "HSE06 single point with band energies (14 atoms, 72 k-points, bands at 1 k-point): 33 s on 16 vCPUs (AMD EPYC).", "HSE06 single point, 3 runs (28 atoms, cell with vacuum): from 3.6 min to 3.6 min (both of those: 8 k-points) on 16 vCPUs (AMD EPYC), summing to 11 min.", "Together these used 7.8 vCPU-hours.", "These runs were for 3 cuts of its faces together."]}}